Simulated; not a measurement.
{"material": "amorphous Sc₀.₈Al₀.₂O₁.₅ on Ge", "family": "amorphous insulators on silicon, germanium and other cubic channels", "design": {"channel": "Ge", "host": "Sc", "guest": "Al", "share": 0.2, "nitrogen": 0}, "what": "one periodic stack of amorphous Sc₀.₈Al₀.₂O₁.₅ and Ge(001), with two interfaces", "formula": "Al11Sc43Ge88O97", "method": "A stack is periodic, with two abrupt interfaces on Ge(001), and has no native oxide, interlayer, hydrogen or fixed charge. The insulator has just enough extra anions to take the electrons of the faces' cut bonds. The insulator was melted and quenched between the faces by the learned potential PET-MAD, with every mass set to 25 u, under restraints that keep the channel whole, its back bonds free of anions, the anions apart and the film unpolarised. Then r²SCAN relaxed it for up to about eight steps at one k-point, with the channel's inner planes held, and lined up the two sides by the potentials at their atoms. The insulator's edges are medians over 6 cells of the glass alone, which PET-MAD quenched and r²SCAN relaxed. They are from PBE0 with 1/ε∞ of exact exchange, in one snapshot of PET-MAD's zero-point and 300 K vibrations. The channel's edges are HSE06's at r²SCAN's lattice, with the valence edge raised as spin–orbit coupling raises r²SCAN's. The code is our DFT code, but for the channel's lattice and spin–orbit shift and the glass's ε∞, which are VASP's.", "check_against_measurements": {"summary": "This method failed its check, against internal photoemission from one group on 12 channels and photoemission from seven groups on silicon. Between channels, a change in the insulator's conduction edge over the channel's valence edge was 0.68 eV off (root mean square), where 0.5 was allowed and predicting no change gives 0.70. A change of insulator was 0.69 eV off for electrons, against 0.64, and 0.87 for holes, against 0.92. Without silica, both were about twice as far off as predicting no change. Against internal photoemission, the conduction edges of insulators other than silica lay 0.5 eV too low on silicon, on average, and 0.5 eV too high on germanium. Barriers for holes were 0.7 eV too high on average, and Al₂O₃'s and HfO₂'s on silicon 0.9 to 2.3 eV too high. Nine of the alloy channels weren't compared, SiGe among them. The channel's gap, which the barrier for electrons subtracts, is unchecked, as are the density, the permittivity and the bonds.", "properties": {}}, "caveats": ["The potential feels no long-range field, and it sets where the ions near the interface end up, and so the interface's dipole. Melting eight pairs again in r²SCAN moved their mean barriers by up to 0.7 eV, and the standard errors leave that out.", "A stack has a gap if r²SCAN gives it over 0.3 eV at its one k-point. The others are averaged in, and the mean is unsound if they are the majority.", "By our own rule, a cell is partly crystallised if its cations' strongest Bragg peak is over half a perfect crystal's. Glassy ones have 0.15 to 0.4 of it, and some lie between.", "The hybrid's gaps of these glasses can miss those of real films by about 2 eV either way. Silica's is 9.9 eV against a measured 8.9 (Afanas'ev and Stesmans, 2000)."], "this_stack": {"electron_barrier_ev": 2.55, "hole_barrier_ev": 2.868, "r2scan_gap_at_one_k_point_ev": 0.646}, "mean_of_all_stacks": {"electron_barrier_ev": 2.774, "hole_barrier_ev": 2.645, "percent_with_a_gap": 90.0}, "partly_crystallised": false, "strongest_bragg_peak_of_the_cations": 0.227, "mean_atom_of_the_channel_faces": {"bonds_to_insulator_anions": 2.062, "bonds_to_insulator_cations": 0.0, "bonds_along_the_face": 0.0, "share_with_under_four_bonds": 0.0}, "largest_force_left_ev_angstrom": 0.043, "quench_ps": 13.8, "structure_from_learned_potential": {"lattice_angstrom": [[11.361, 0.0, 0.0], [0.0, 11.361, 0.0], [0.0, 0.0, 31.856]], "sites_fractional": [["Ge", 0.0065, 0.9987, 0.4419], ["Ge", 0.2155, 0.2058, 0.4553], ["Ge", 0.9931, 0.4871, 0.4477], ["Ge", 0.2935, 0.7472, 0.4456], ["Ge", 0.4724, 0.977, 0.4395], ["Ge", 0.7892, 0.2538, 0.4436], ["Ge", 0.5134, 0.4529, 0.4635], ["Ge", 0.7806, 0.8155, 0.4608], ["Ge", 0.131, 0.367, 0.405], ["Ge", 0.3605, 0.1255, 0.4024], ["Ge", 0.1385, 0.8624, 0.4041], ["Ge", 0.3973, 0.5964, 0.4061], ["Ge", 0.6412, 0.3769, 0.4059], ["Ge", 0.888, 0.1213, 0.3956], ["Ge", 0.6357, 0.8787, 0.4028], ["Ge", 0.8731, 0.6416, 0.4112], ["Ge", 0.0079, 0.2548, 0.3556], ["Ge", 0.2459, 0.9975, 0.3567], ["Ge", 0.0013, 0.7485, 0.36], ["Ge", 0.2536, 0.4972, 0.3595], ["Ge", 0.5023, 0.2531, 0.3608], ["Ge", 0.7508, 0.002, 0.3558], ["Ge", 0.5058, 0.7431, 0.36], ["Ge", 0.7547, 0.5101, 0.3602], ["Ge", 0.125, 0.125, 0.312], ["Ge", 0.375, 0.375, 0.312], ["Ge", 0.125, 0.625, 0.312], ["Ge", 0.375, 0.875, 0.312], ["Ge", 0.625, 0.125, 0.312], ["Ge", 0.875, 0.375, 0.312], ["Ge", 0.625, 0.625, 0.312], ["Ge", 0.875, 0.875, 0.312], ["Ge", 0.0, 0.0, 0.2675], ["Ge", 0.25, 0.25, 0.2675], ["Ge", 0.0, 0.5, 0.2675], ["Ge", 0.25, 0.75, 0.2675], ["Ge", 0.5, 0.0, 0.2675], ["Ge", 0.75, 0.25, 0.2675], ["Ge", 0.5, 0.5, 0.2675], ["Ge", 0.75, 0.75, 0.2675], ["Ge", 0.125, 0.375, 0.2229], ["Ge", 0.375, 0.125, 0.2229], ["Ge", 0.125, 0.875, 0.2229], ["Ge", 0.375, 0.625, 0.2229], ["Ge", 0.625, 0.375, 0.2229], ["Ge", 0.875, 0.125, 0.2229], ["Ge", 0.625, 0.875, 0.2229], ["Ge", 0.875, 0.625, 0.2229], ["Ge", 0.0, 0.25, 0.1783], ["Ge", 0.25, 0.0, 0.1783], ["Ge", 0.0, 0.75, 0.1783], ["Ge", 0.25, 0.5, 0.1783], ["Ge", 0.5, 0.25, 0.1783], ["Ge", 0.75, 0.0, 0.1783], ["Ge", 0.5, 0.75, 0.1783], ["Ge", 0.75, 0.5, 0.1783], ["Ge", 0.125, 0.125, 0.1337], ["Ge", 0.375, 0.375, 0.1337], ["Ge", 0.125, 0.625, 0.1337], ["Ge", 0.375, 0.875, 0.1337], ["Ge", 0.625, 0.125, 0.1337], ["Ge", 0.875, 0.375, 0.1337], ["Ge", 0.625, 0.625, 0.1337], ["Ge", 0.875, 0.875, 0.1337], ["Ge", 0.9976, 0.0053, 0.0881], ["Ge", 0.2517, 0.2458, 0.0871], ["Ge", 0.0024, 0.4978, 0.0893], ["Ge", 0.25, 0.7506, 0.0887], ["Ge", 0.5009, 0.0005, 0.0887], ["Ge", 0.7481, 0.2503, 0.0872], ["Ge", 0.5017, 0.5018, 0.0872], ["Ge", 0.7527, 0.7482, 0.0868], ["Ge", 0.122, 0.3705, 0.0436], ["Ge", 0.385, 0.1273, 0.0421], ["Ge", 0.1315, 0.886, 0.0465], ["Ge", 0.375, 0.6274, 0.0427], ["Ge", 0.6223, 0.3743, 0.0415], ["Ge", 0.8714, 0.1245, 0.0414], ["Ge", 0.6246, 0.8769, 0.0435], ["Ge", 0.8891, 0.627, 0.0439], ["Ge", 0.9785, 0.2676, 0.9968], ["Ge", 0.2723, 0.9874, 0.9994], ["Ge", 0.0284, 0.7499, 0.0023], ["Ge", 0.2689, 0.4771, 0.002], ["Ge", 0.499, 0.252, 0.9928], ["Ge", 0.7246, 0.0189, 0.997], ["Ge", 0.4811, 0.7746, 0.9982], ["Ge", 0.7751, 0.4838, 0.0025], ["Sc", 0.9006, 0.2151, 0.8829], ["Al", 0.7948, 0.4287, 0.9105], ["O", 0.0531, 0.6178, 0.5862], ["O", 0.9336, 0.3966, 0.8895], ["O", 0.5348, 0.737, 0.9478], ["O", 0.2024, 0.4518, 0.6413], ["O", 0.3033, 0.9738, 0.8731], ["Sc", 0.4194, 0.8423, 0.9069], ["Sc", 0.7134, 0.7671, 0.5922], ["O", 0.1358, 0.3661, 0.5643], ["O", 0.7383, 0.1622, 0.485], ["O", 0.7349, 0.5273, 0.9505], ["Sc", 0.1627, 0.8505, 0.6803], ["O", 0.2039, 0.0515, 0.9566], ["O", 0.5226, 0.5288, 0.7305], ["Sc", 0.4846, 0.2424, 0.7928], ["Al", 0.4337, 0.0551, 0.8575], ["O", 0.7469, 0.9798, 0.9446], ["O", 0.7926, 0.7281, 0.8962], ["Sc", 0.9022, 0.6437, 0.6869], ["Sc", 0.041, 0.4543, 0.6106], ["Sc", 0.8276, 0.0394, 0.5376], ["O", 0.1609, 0.8086, 0.5592], ["O", 0.2429, 0.6766, 0.4895], ["O", 0.8635, 0.8618, 0.5839], ["Sc", 0.2386, 0.9533, 0.5848], ["Al", 0.4989, 0.578, 0.5598], ["O", 0.2913, 0.8707, 0.639], ["O", 0.0529, 0.6286, 0.9052], ["O", 0.0752, 0.9685, 0.6223], ["O", 0.3463, 0.5788, 0.5793], ["Al", 0.1474, 0.1551, 0.9229], ["Sc", 0.6141, 0.568, 0.6618], ["Sc", 0.8505, 0.3706, 0.6821], ["O", 0.2506, 0.4807, 0.8654], ["O", 0.0515, 0.509, 0.4977], ["O", 0.4414, 0.4259, 0.6592], ["O", 0.9005, 0.4145, 0.5706], ["Sc", 0.1281, 0.9483, 0.8527], ["O", 0.2579, 0.7513, 0.7231], ["Sc", 0.7792, 0.1087, 0.7175], ["O", 0.9573, 0.0871, 0.684], ["Sc", 0.2766, 0.4198, 0.8007], ["O", 0.3202, 0.6192, 0.7935], ["O", 0.2439, 0.2453, 0.8935], ["Sc", 0.6284, 0.1328, 0.9139], ["Sc", 0.5907, 0.3769, 0.8591], ["O", 0.1582, 0.9797, 0.7214], ["O", 0.5208, 0.8243, 0.762], ["O", 0.7006, 0.8086, 0.5074], ["O", 0.6056, 0.881, 0.62], ["O", 0.5247, 0.7241, 0.8622], ["O", 0.8637, 0.4755, 0.7819], ["Sc", 0.8957, 0.6386, 0.793], ["Sc", 0.4264, 0.6919, 0.7308], ["O", 0.1601, 0.6897, 0.9814], ["O", 0.9171, 0.1897, 0.5405], ["Sc", 0.6365, 0.6314, 0.9066], ["Sc", 0.093, 0.1491, 0.636], ["O", 0.1837, 0.8465, 0.8045], ["O", 0.9977, 0.7825, 0.6605], ["O", 0.9789, 0.6903, 0.743], ["Sc", 0.5549, 0.3219, 0.6142], ["O", 0.7105, 0.5033, 0.8711], ["O", 0.5221, 0.5442, 0.5071], ["O", 0.6389, 0.3374, 0.799], ["O", 0.4335, 0.028, 0.8023], ["O", 0.8106, 0.2799, 0.7324], ["O", 0.0541, 0.2769, 0.7369], ["O", 0.9786, 0.2883, 0.6371], ["O", 0.5077, 0.0357, 0.489], ["Sc", 0.7696, 0.0726, 0.8097], ["O", 0.0191, 0.2155, 0.9465], ["O", 0.5755, 0.5048, 0.6007], ["Sc", 0.9926, 0.3473, 0.526], ["Al", 0.1778, 0.2074, 0.8374], ["Sc", 0.1646, 0.6942, 0.776], ["O", 0.5447, 0.7254, 0.567], ["Sc", 0.6901, 0.4759, 0.7627], ["O", 0.7777, 0.0823, 0.8747], ["O", 0.8744, 0.3766, 0.9794], ["O", 0.6242, 0.1343, 0.9819], ["O", 0.7279, 0.2883, 0.9042], ["Al", 0.9472, 0.7402, 0.9093], ["O", 0.6509, 0.016, 0.5505], ["O", 0.2381, 0.4976, 0.9471], ["O", 0.7559, 0.6728, 0.6416], ["O", 0.4902, 0.2506, 0.9365], ["O", 0.8214, 0.0851, 0.6024], ["O", 0.4875, 0.6943, 0.6704], ["O", 0.3002, 0.7094, 0.8995], ["Sc", 0.3906, 0.1549, 0.6858], ["Sc", 0.586, 0.1806, 0.5147], ["O", 0.648, 0.2426, 0.5699], ["O", 0.3786, 0.3324, 0.5847], ["O", 0.485, 0.4925, 0.898], ["Sc", 0.4492, 0.8044, 0.6187], ["O", 0.4035, 0.8507, 0.4657], ["O", 0.0731, 0.1172, 0.8749], ["O", 0.8952, 0.9332, 0.4784], ["Sc", 0.3871, 0.5938, 0.8547], ["O", 0.376, 0.8822, 0.9743], ["Sc", 0.354, 0.3753, 0.9171], ["O", 0.2199, 0.2108, 0.6756], ["O", 0.7339, 0.8986, 0.8268], ["O", 0.5206, 0.1906, 0.8565], ["Sc", 0.6234, 0.7737, 0.8115], ["O", 0.4565, 0.2708, 0.7289], ["O", 0.5046, 0.3093, 0.4835], ["O", 0.8845, 0.0441, 0.763], ["O", 0.513, 0.157, 0.6414], ["O", 0.3087, 0.2452, 0.8079], ["O", 0.7112, 0.645, 0.7875], ["O", 0.5295, 0.9819, 0.8934], ["O", 0.445, 0.4252, 0.8196], ["O", 0.2138, 0.1342, 0.5867], ["O", 0.9876, 0.494, 0.6756], ["Al", 0.3383, 0.456, 0.6164], ["Sc", 0.7949, 0.9097, 0.8878], ["Sc", 0.8903, 0.9673, 0.6436], ["Sc", 0.9415, 0.3243, 0.7819], ["O", 0.4049, 0.0141, 0.7223], ["Sc", 0.5346, 0.8906, 0.5283], ["Sc", 0.8245, 0.2676, 0.5924], ["O", 0.0563, 0.6021, 0.8175], ["O", 0.2768, 0.4363, 0.7335], ["O", 0.9767, 0.8685, 0.8776], ["O", 0.7551, 0.5185, 0.7027], ["Sc", 0.0208, 0.7865, 0.5959], ["Al", 0.4234, 0.4172, 0.7142], ["O", 0.8799, 0.2127, 0.8225], ["Sc", 0.0717, 0.4843, 0.8634], ["Sc", 0.1887, 0.6333, 0.5445], ["O", 0.2632, 0.2428, 0.505], ["O", 0.7222, 0.3274, 0.6431], ["Sc", 0.2682, 0.9718, 0.7703], ["O", 0.6417, 0.0747, 0.762], ["O", 0.4047, 0.9182, 0.5681], ["O", 0.3675, 0.3623, 0.9854], ["Sc", 0.0407, 0.0976, 0.7403], ["O", 0.0993, 0.3405, 0.8221], ["O", 0.0989, 0.102, 0.4694], ["O", 0.7347, 0.0051, 0.6714], ["Al", 0.1917, 0.6401, 0.9302], ["Sc", 0.6428, 0.053, 0.6168], ["O", 0.8965, 0.3588, 0.4658], ["Al", 0.5187, 0.9815, 0.7578], ["O", 0.1502, 0.0768, 0.8015], ["Sc", 0.1504, 0.3725, 0.6951], ["Al", 0.2546, 0.265, 0.5596], ["O", 0.9433, 0.797, 0.9604]]}, "structure_after_r2scan": {"lattice_angstrom": [[11.361, 0.0, 0.0], [0.0, 11.361, 0.0], [0.0, 0.0, 31.856]], "sites_fractional": [["Ge", 0.0024, 0.997, 0.4399], ["Ge", 0.2078, 0.2083, 0.4525], ["Ge", 0.9921, 0.4871, 0.4472], ["Ge", 0.2915, 0.7474, 0.4442], ["Ge", 0.4693, 0.9782, 0.4371], ["Ge", 0.7883, 0.2554, 0.442], ["Ge", 0.5074, 0.4522, 0.4607], ["Ge", 0.7748, 0.815, 0.4603], ["Ge", 0.1266, 0.3696, 0.4039], ["Ge", 0.3571, 0.1265, 0.4016], ["Ge", 0.1376, 0.8624, 0.4036], ["Ge", 0.3928, 0.595, 0.4053], ["Ge", 0.6411, 0.3777, 0.4055], ["Ge", 0.8843, 0.1203, 0.3948], ["Ge", 0.6332, 0.8792, 0.4026], ["Ge", 0.8731, 0.6421, 0.4118], ["Ge", 0.0058, 0.2538, 0.3549], ["Ge", 0.2446, 0.9973, 0.3559], ["Ge", 0.0007, 0.7483, 0.3593], ["Ge", 0.2517, 0.4974, 0.358], ["Ge", 0.5018, 0.2535, 0.3603], ["Ge", 0.7489, 0.0003, 0.3548], ["Ge", 0.5041, 0.7411, 0.3596], ["Ge", 0.7548, 0.5102, 0.3597], ["Ge", 0.125, 0.125, 0.312], ["Ge", 0.375, 0.375, 0.312], ["Ge", 0.125, 0.625, 0.312], ["Ge", 0.375, 0.875, 0.312], ["Ge", 0.625, 0.125, 0.312], ["Ge", 0.875, 0.375, 0.312], ["Ge", 0.625, 0.625, 0.312], ["Ge", 0.875, 0.875, 0.312], ["Ge", 0.0, 0.0, 0.2675], ["Ge", 0.25, 0.25, 0.2675], ["Ge", 0.0, 0.5, 0.2675], ["Ge", 0.25, 0.75, 0.2675], ["Ge", 0.5, 0.0, 0.2675], ["Ge", 0.75, 0.25, 0.2675], ["Ge", 0.5, 0.5, 0.2675], ["Ge", 0.75, 0.75, 0.2675], ["Ge", 0.125, 0.375, 0.2229], ["Ge", 0.375, 0.125, 0.2229], ["Ge", 0.125, 0.875, 0.2229], ["Ge", 0.375, 0.625, 0.2229], ["Ge", 0.625, 0.375, 0.2229], ["Ge", 0.875, 0.125, 0.2229], ["Ge", 0.625, 0.875, 0.2229], ["Ge", 0.875, 0.625, 0.2229], ["Ge", 0.0, 0.25, 0.1783], ["Ge", 0.25, 0.0, 0.1783], ["Ge", 0.0, 0.75, 0.1783], ["Ge", 0.25, 0.5, 0.1783], ["Ge", 0.5, 0.25, 0.1783], ["Ge", 0.75, 0.0, 0.1783], ["Ge", 0.5, 0.75, 0.1783], ["Ge", 0.75, 0.5, 0.1783], ["Ge", 0.125, 0.125, 0.1337], ["Ge", 0.375, 0.375, 0.1337], ["Ge", 0.125, 0.625, 0.1337], ["Ge", 0.375, 0.875, 0.1337], ["Ge", 0.625, 0.125, 0.1337], ["Ge", 0.875, 0.375, 0.1337], ["Ge", 0.625, 0.625, 0.1337], ["Ge", 0.875, 0.875, 0.1337], ["Ge", 0.9959, 0.0064, 0.0885], ["Ge", 0.2486, 0.248, 0.0874], ["Ge", 0.9992, 0.4997, 0.0893], ["Ge", 0.2478, 0.7519, 0.0888], ["Ge", 0.4985, 0.0023, 0.0887], ["Ge", 0.7457, 0.2512, 0.0872], ["Ge", 0.4992, 0.5038, 0.0873], ["Ge", 0.75, 0.7498, 0.0871], ["Ge", 0.1171, 0.3715, 0.0433], ["Ge", 0.3794, 0.1283, 0.0419], ["Ge", 0.1265, 0.8854, 0.0462], ["Ge", 0.3703, 0.6284, 0.042], ["Ge", 0.6167, 0.374, 0.0412], ["Ge", 0.8674, 0.1238, 0.0409], ["Ge", 0.6202, 0.8774, 0.0429], ["Ge", 0.8833, 0.6277, 0.0432], ["Ge", 0.9719, 0.2687, 0.997], ["Ge", 0.2648, 0.9892, 0.9993], ["Ge", 0.0224, 0.7503, 0.0022], ["Ge", 0.2631, 0.4778, 0.0023], ["Ge", 0.4922, 0.2531, 0.9927], ["Ge", 0.7173, 0.0208, 0.9968], ["Ge", 0.4738, 0.777, 0.998], ["Ge", 0.7682, 0.4836, 0.0026], ["Sc", 0.8886, 0.2172, 0.8822], ["Al", 0.7825, 0.4299, 0.9102], ["O", 0.0387, 0.6194, 0.5838], ["O", 0.9213, 0.3984, 0.8894], ["O", 0.5248, 0.7388, 0.9474], ["O", 0.1879, 0.4542, 0.6402], ["O", 0.2914, 0.976, 0.8719], ["Sc", 0.4092, 0.8429, 0.9065], ["Sc", 0.7033, 0.7687, 0.5838], ["O", 0.1244, 0.3643, 0.5648], ["O", 0.7347, 0.1707, 0.4841], ["O", 0.7242, 0.5264, 0.9508], ["Sc", 0.151, 0.8506, 0.6787], ["O", 0.1965, 0.0524, 0.9562], ["O", 0.5042, 0.5353, 0.7297], ["Sc", 0.4691, 0.2517, 0.792], ["Al", 0.4222, 0.0574, 0.8566], ["O", 0.7351, 0.9803, 0.9443], ["O", 0.7834, 0.7293, 0.897], ["Sc", 0.8874, 0.6476, 0.6843], ["Sc", 0.0262, 0.4565, 0.6089], ["Sc", 0.8218, 0.0331, 0.5394], ["O", 0.1486, 0.809, 0.557], ["O", 0.2401, 0.6799, 0.4886], ["O", 0.8541, 0.8692, 0.5792], ["Sc", 0.2259, 0.9528, 0.5829], ["Al", 0.481, 0.5786, 0.5562], ["O", 0.2794, 0.8678, 0.6368], ["O", 0.0433, 0.6295, 0.9052], ["O", 0.0643, 0.9696, 0.6204], ["O", 0.3293, 0.5745, 0.5757], ["Al", 0.1372, 0.1547, 0.9222], ["Sc", 0.6087, 0.5708, 0.6555], ["Sc", 0.8357, 0.3755, 0.6806], ["O", 0.2365, 0.4808, 0.866], ["O", 0.0514, 0.5077, 0.4975], ["O", 0.4254, 0.4275, 0.6574], ["O", 0.8903, 0.4125, 0.5671], ["Sc", 0.1175, 0.9497, 0.8514], ["O", 0.2463, 0.7489, 0.721], ["Sc", 0.7671, 0.1079, 0.7167], ["O", 0.9451, 0.0855, 0.6826], ["Sc", 0.2605, 0.423, 0.8001], ["O", 0.2981, 0.615, 0.7956], ["O", 0.233, 0.2449, 0.8926], ["Sc", 0.6175, 0.1329, 0.9138], ["Sc", 0.58, 0.3787, 0.8581], ["O", 0.1479, 0.9793, 0.7202], ["O", 0.5089, 0.8276, 0.7598], ["O", 0.6975, 0.8056, 0.508], ["O", 0.5988, 0.8816, 0.6142], ["O", 0.5123, 0.7252, 0.8619], ["O", 0.8488, 0.4783, 0.7768], ["Sc", 0.882, 0.64, 0.7903], ["Sc", 0.419, 0.6988, 0.725], ["O", 0.1529, 0.6878, 0.9817], ["O", 0.9129, 0.185, 0.5413], ["Sc", 0.6263, 0.633, 0.9063], ["Sc", 0.079, 0.1506, 0.6332], ["O", 0.1732, 0.8492, 0.803], ["O", 0.9802, 0.7884, 0.6579], ["O", 0.9638, 0.6933, 0.7403], ["Sc", 0.541, 0.3234, 0.6124], ["O", 0.6992, 0.5054, 0.8709], ["O", 0.5118, 0.545, 0.504], ["O", 0.6249, 0.3465, 0.7972], ["O", 0.4215, 0.0276, 0.8017], ["O", 0.7951, 0.2797, 0.7297], ["O", 0.0379, 0.2787, 0.7353], ["O", 0.9622, 0.2903, 0.6359], ["O", 0.5022, 0.039, 0.4865], ["Sc", 0.7565, 0.0737, 0.8093], ["O", 0.0109, 0.2165, 0.9465], ["O", 0.5582, 0.5056, 0.5967], ["Sc", 0.9876, 0.3397, 0.5245], ["Al", 0.1638, 0.2095, 0.8365], ["Sc", 0.1525, 0.6957, 0.7751], ["O", 0.5268, 0.7266, 0.5633], ["Sc", 0.6724, 0.4847, 0.7603], ["O", 0.7674, 0.083, 0.8745], ["O", 0.8662, 0.3758, 0.9798], ["O", 0.6177, 0.1369, 0.9818], ["O", 0.7162, 0.2897, 0.9035], ["Al", 0.9385, 0.7421, 0.9091], ["O", 0.6438, 0.0181, 0.5477], ["O", 0.2298, 0.497, 0.9474], ["O", 0.745, 0.6731, 0.6337], ["O", 0.4802, 0.2489, 0.9364], ["O", 0.8091, 0.0866, 0.6023], ["O", 0.4819, 0.6985, 0.6661], ["O", 0.2893, 0.7102, 0.8998], ["Sc", 0.3783, 0.1609, 0.6848], ["Sc", 0.5813, 0.1825, 0.5125], ["O", 0.6361, 0.2407, 0.5694], ["O", 0.3653, 0.3309, 0.5834], ["O", 0.4729, 0.4911, 0.8971], ["Sc", 0.44, 0.8075, 0.6153], ["O", 0.4019, 0.8516, 0.4637], ["O", 0.0608, 0.1188, 0.8742], ["O", 0.8891, 0.9312, 0.4759], ["Sc", 0.3725, 0.5943, 0.8548], ["O", 0.3684, 0.884, 0.9746], ["Sc", 0.3431, 0.3748, 0.9167], ["O", 0.205, 0.2118, 0.6737], ["O", 0.7209, 0.8998, 0.8267], ["O", 0.51, 0.1927, 0.855], ["Sc", 0.6081, 0.7774, 0.8106], ["O", 0.4428, 0.2769, 0.7277], ["O", 0.4948, 0.3085, 0.4806], ["O", 0.8738, 0.0488, 0.7627], ["O", 0.5031, 0.1595, 0.6411], ["O", 0.2937, 0.2468, 0.8068], ["O", 0.6973, 0.6487, 0.787], ["O", 0.517, 0.9846, 0.8928], ["O", 0.4298, 0.4249, 0.8191], ["O", 0.2012, 0.1338, 0.5843], ["O", 0.9721, 0.4984, 0.6729], ["Al", 0.3225, 0.4555, 0.6144], ["Sc", 0.7852, 0.9104, 0.8873], ["Sc", 0.8784, 0.9652, 0.6432], ["Sc", 0.9225, 0.3248, 0.7798], ["O", 0.3928, 0.0203, 0.7215], ["Sc", 0.5228, 0.895, 0.5262], ["Sc", 0.813, 0.2695, 0.5907], ["O", 0.0398, 0.6034, 0.816], ["O", 0.2614, 0.4379, 0.7323], ["O", 0.9662, 0.8696, 0.8768], ["O", 0.7403, 0.5276, 0.6997], ["Sc", 0.0088, 0.7885, 0.5931], ["Al", 0.4078, 0.4224, 0.7126], ["O", 0.8607, 0.2182, 0.8222], ["Sc", 0.058, 0.4863, 0.8626], ["Sc", 0.172, 0.6286, 0.5407], ["O", 0.2444, 0.2511, 0.5029], ["O", 0.7084, 0.341, 0.6402], ["Sc", 0.2563, 0.9764, 0.7696], ["O", 0.631, 0.0748, 0.7611], ["O", 0.3946, 0.9256, 0.5662], ["O", 0.3619, 0.3638, 0.9852], ["Sc", 0.0297, 0.0988, 0.7384], ["O", 0.0837, 0.342, 0.8213], ["O", 0.0911, 0.1045, 0.4664], ["O", 0.7217, 0.0036, 0.6704], ["Al", 0.182, 0.6386, 0.9304], ["Sc", 0.6316, 0.0547, 0.615], ["O", 0.897, 0.3586, 0.4642], ["Al", 0.5059, 0.9851, 0.7568], ["O", 0.1364, 0.0788, 0.8006], ["Sc", 0.1363, 0.3727, 0.6937], ["Al", 0.2429, 0.2646, 0.558], ["O", 0.9395, 0.8001, 0.96]]}, "definitions": "The barrier for holes is the channel's valence edge less the insulator's, and that for electrons is the insulator's conduction edge less the channel's. By our own rule, the glass's valence edge passes over one filled level for every 20 anions, which in oxides usually puts it 0.2 to 0.7 eV under the highest, and with nitrogen can put it further. Its conduction edge passes over up to as many empty levels that are spread over fewer than ten atoms.", "run_times": ["r²SCAN and HSE06 on the channel's crystal in our DFT code (8 atoms): 44 s on 16 vCPUs (Intel Xeon).", "melt, quench and vibrations of the glass with PET-MAD, 6 runs (110 atoms): 2,242 to 2,596 s each on 4 vCPUs (AMD EPYC).", "r²SCAN relaxation of the glass in our DFT code, 6 runs (110 atoms): 73 to 520 s each on 16 vCPUs (AMD EPYC, Intel Xeon).", "levels of the glass in our DFT code, once with HSE06 and twice with dielectric-dependent PBE0, 6 runs (110 atoms): 226 to 497 s each on 16 vCPUs (AMD EPYC, Intel Xeon).", "melt and quench of the insulator on the channel with PET-MAD, 10 runs (239 atoms): 478 to 1,425 s each on 16 vCPUs (AMD EPYC, Intel Xeon).", "r²SCAN relaxation of the stack in our DFT code, 10 runs (239 atoms): 214 to 675 s each on 16 vCPUs (AMD EPYC, Intel Xeon)."]}